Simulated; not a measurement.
{"formula": "LaMgSb2", "space_group": "P4/nmm", "property": "magnetic moments under pressure", "method": {"name": "r²SCAN+rVV10, from cells of slightly less and more volume with the shape and atoms relaxed, at 0 K", "program": "dft", "known_error": "In our tests of r²SCAN on three strongly magnetic metals, the net moment's fall with pressure was within 12% of the measured one in two of them, but three times too small in YFe₂, and in 29 crystals whose d ln m/d ln V was 1 or more, another meta-GGA found no magnetic order in half, and typically differed by a factor of two in the rest."}, "notes": ["The values leave out spin–orbit coupling.", "The remaining notes are on the crystal's structure and ground state.", "r²SCAN+rVV10 can give a metal moments that are too large, or that the real one lacks, and can choose the wrong order."], "caution": "Some of these results are doubtful; see the notes after them.", "structure": {"origin_choice": 2, "cell": {"a": 4.457, "c": 11.234}, "sites": [["La", "2c", 0.25, 0.25, 0.2827], ["Mg", "2a", 0.75, 0.25, 0], ["Sb", "2b", 0.75, 0.25, 0.5], ["Sb", "2c", 0.25, 0.25, 0.8323]], "relaxed_in": "r²SCAN+rVV10", "starting_structure": "a calculated one from the Alexandria database"}, "values": {"log_moment_slope_with_log_volume": null, "hydrostatic_bulk_modulus_GPa": 54.3}, "ground_state": {"method": "r²SCAN+rVV10", "program": "dft", "energy_above_hull_meV_per_atom": 62, "magnetic_order": "ferromagnetic", "kind_of_order_is_decided_in_this_method": false}, "notes_on_the_results": {"notes": ["With 2% less and more volume (steps of 0.02 in ln V), and the shape and atoms relaxed, in the same magnetic order, the pressure changes by +1.14 and −1.03 GPa, which is a bulk modulus of 54.3 GPa. Each 1% of volume changes a by 0.32% and c by 0.36%.", "The integral of the spin density's size, which is 0.11 μB per atom, changes by +0.19% when squeezed and by −0.83% when stretched. Those make no single slope, as where the spin state changes. The squeezed side alone gives a d ln m/d ln V of −0.09 and the stretched side −0.42, and neither counts as a result."]}, "run_times": {"this_property": ["r²SCAN+rVV10 relaxation in a fixed cell, 5 runs (8 atoms, 384 k-points, spin-polarised): from 12 s (2 steps) to 33 s (3 steps) on 16 vCPUs, summing to 1.8 min."]}}